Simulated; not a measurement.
{"material": "amorphous Ni₅₀B₃₈W₁₂", "nominal_atomic_percent": {"B": 38.0, "Ni": 50.0, "W": 12.0}, "how_its_cells_were_made": "The learned potential PET-MAD-S 1.6 cooled 6 melts of about 100 atoms (starting temperature 3400 to 3800 K) at 93 to 100 K/ps, with its pressure corrected to DFT's, to 45% of their starting temperature, and then to 300 K in a few ps. VASP, in r²SCAN at one k-point, without spin, then relaxed each glass's atoms and volume at 0 K. So fast a quench leaves more disorder than a real glass has, and the composition may really crystallise or unmix.", "cell": "Number 6 of 6. One cell's values scatter about the glass's.", "atoms_in_the_cell": {"B": 38, "Ni": 50, "W": 12}, "structure": {"method": "A learned potential's quench, relaxed in r²SCAN by VASP.", "cubic_cell_side_angstrom": 9.794, "positions_angstrom": {"B": [[9.59, 0.04, 2.94], [5.15, 2.7, 4.29], [3.71, 0.19, 4.09], [8.76, 7.02, 9.27], [1.73, 7.31, 4.67], [4.01, 7.23, 6.67], [4.28, 3.36, 7.3], [5.37, 0.85, 4.75], [3.23, 4.07, 1.06], [1.77, 8.5, 8.77], [6.58, 9.39, 5.25], [5.77, 5.2, 2.42], [8.5, 7.3, 1.23], [1.99, 3.3, 3.98], [4.95, 6.56, 3.37], [8.56, 3.63, 7.73], [1.76, 0.4, 9.33], [4.68, 8.01, 9.69], [3.71, 3.57, 9.17], [3.44, 0.08, 2.31], [8.31, 3.87, 2.15], [2.04, 5.23, 1.47], [4.42, 5.29, 8.91], [8.68, 0.47, 8.0], [1.17, 4.24, 5.27], [9.5, 3.58, 0.92], [7.43, 6.18, 8.69], [8.12, 2.87, 3.65], [9.52, 1.96, 6.95], [6.7, 6.14, 7.16], [6.65, 1.32, 1.6], [5.84, 9.33, 8.84], [1.99, 6.88, 1.97], [0.22, 7.74, 5.82], [1.07, 5.57, 8.19], [8.65, 6.62, 2.85], [6.75, 4.8, 5.91], [2.45, 0.34, 6.04]], "Ni": [[6.01, 0.36, 6.99], [2.32, 1.41, 3.5], [1.36, 2.11, 5.62], [7.86, 9.22, 1.99], [0.35, 7.98, 2.32], [8.28, 0.56, 6.02], [1.19, 6.71, 0.13], [7.54, 2.06, 7.77], [6.75, 7.82, 0.13], [2.1, 5.37, 3.53], [0.02, 3.86, 3.75], [1.53, 4.1, 9.62], [9.46, 1.46, 4.19], [1.09, 9.26, 4.61], [6.42, 3.29, 2.62], [0.64, 3.84, 7.19], [3.29, 6.99, 8.56], [7.1, 1.12, 3.76], [7.36, 5.37, 0.97], [5.52, 7.62, 7.81], [5.08, 9.78, 0.86], [4.43, 8.94, 5.66], [5.34, 4.73, 4.4], [7.45, 2.98, 0.33], [4.86, 5.38, 6.83], [6.67, 4.37, 8.19], [1.56, 5.9, 6.18], [7.36, 0.54, 9.66], [3.75, 3.6, 2.96], [3.21, 3.91, 5.49], [0.05, 6.29, 4.31], [7.69, 5.08, 3.96], [0.79, 0.13, 7.26], [0.01, 5.4, 1.78], [1.47, 3.2, 2.0], [5.22, 4.17, 0.57], [1.18, 0.56, 1.57], [4.89, 1.5, 2.7], [5.85, 2.97, 6.21], [2.95, 8.09, 3.2], [0.45, 7.4, 7.8], [3.63, 6.54, 4.92], [8.79, 1.74, 1.89], [2.29, 8.17, 6.47], [8.32, 3.23, 5.68], [2.86, 4.75, 7.79], [3.89, 1.62, 5.73], [2.84, 8.61, 0.78], [6.81, 7.0, 2.53], [9.11, 4.94, 9.08]], "W": [[7.9, 8.2, 7.39], [0.06, 1.96, 9.24], [6.19, 7.07, 5.23], [8.72, 5.73, 6.42], [3.21, 1.84, 0.76], [4.03, 6.29, 1.39], [9.56, 9.03, 9.7], [2.43, 2.15, 7.88], [5.5, 8.87, 3.25], [5.29, 1.96, 8.84], [8.33, 8.4, 4.35], [3.65, 9.64, 8.15]]}}, "density": {"method": "The volume that VASP's r²SCAN gave after the learned potential's quench.", "known_error": "Against 31 measured amorphous metals it was 3% high on average, and its root-mean-square error in a change was 9%.", "g_per_cm3": 9.81}, "resistivity": {"method": "Calculated by the Kubo–Greenwood formula, in r²SCAN without spin, by our plane-wave PAW DFT code, at 500 eV on a shifted 3×3×3 mesh. The formula's delta function is broadened to a half-width of 0.1 eV at 1/e of its height. The conductivity is averaged over the axes. The structure is VASP's relaxed one, with no thermal motion, so the temperature enters only by the Fermi function. Spin–orbit coupling, localisation beyond the cell, and a real sample's impurities, voids and surfaces are left out.", "known_error": "It narrowly missed our bar on 93 measured amorphous metals with under 40% of Mn, Fe and Co. It was about 10% low on average, and the root-mean-square error of the logarithm was 26% (32% among films), against 53% for one constant. By a split made afterwards, the 71 that are based on transition metals give 21% against 28%, with 83% of clearly different pairs in the right order, where our bar is 85%. All ten that measure over 300 µΩ cm came out at 0.4 to 0.7 of that. Only one of the 93 held nitrogen, and none was a boride or phosphide of an early transition metal.", "at_300_k_microohm_cm": 185.0, "at_other_broadenings_microohm_cm": {"0.05 eV": 207.0, "0.2 eV": 173.0, "0.4 eV": 166.0}, "notes_on_the_results": {"cautions": ["Among the checked alloys that were calculated at 100 to 200 µΩ cm, one constant did as well as this method (22%), so a small difference from another such alloy may not be real."]}}, "density_of_states": {"method": "Our sums over the same levels, in r²SCAN without spin, by our plane-wave PAW DFT code, each broadened by exp(−x²/s²) with s = 0.15 eV, and counting both spins.", "known_error": "It wasn't checked against measurements. A measured Sommerfeld coefficient is larger than the bare one, by the electrons' coupling to vibrations and spins.", "at_the_fermi_level_per_ev_and_atom": 0.47}, "run_times": ["r²SCAN ground state and Kubo–Greenwood sums in our DFT code (100 atoms): 114 s on 16 vCPUs (AMD EPYC)."]}